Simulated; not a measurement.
{"title": "Solution and diffusion of N in amorphous Ta₃₆Si₁₄N₅₀", "host": "amorphous Ta₃₆Si₁₄N₅₀", "guest": "N", "method": "Plane-wave PAW DFT in VASP 6.6.1, as means over periodic cells of 100 to 120 atoms that learned potentials quenched. The learned potential PET-MAD-S 1.6 mapped the guest's sites and hops. r²SCAN chose among them, and relaxed the lowest site and the highest saddle. PBEsol and RPBE are single points on those structures, scaled to their own volumes of the host, and may themselves prefer others. The searches, relaxations and vibrations used 400 eV, the k-point (¼, ¼, ¼), Gaussian smearing of 0.15 eV and, for most elements, cheaper PAW files. The final single points used 500 eV, a shifted 2×2×2 mesh and smearing of 0.1 eV, extrapolated to none, with the files N_GW_new, Si, Ta_pv. Atoms were moved without spin. r²SCAN's final run was repeated from starting moments for the glass alone, and for another structure if that or a rough test of its own gained over 0.01 eV. The lower counts, and the other methods have no spin. r²SCAN favours moments, so a few μB in a cell needn't mean that the real glass is magnetic. The potential's own forces on the glass alone were subtracted from it, and we added weak springs against the glass's rearrangements, which it puts too low. Sites and tops were ranked by DFT's single points, less the potential's estimate of their further relaxation, and it also chose the steps of DFT's relaxations. The highest saddle was converged on DFT's forces, has a negative curvature along its mode, and was relaxed to both sides. The energies of the other sites and tops are r²SCAN's single points at structures that the potential relaxed, and so are too high, and can lie over the converged saddle. The chain's neighbours and jumps are all the potential's, and its sample of places is spread evenly over the potential's ranking.", "lab_check": "This sort of case hasn't been checked against measurements. For H in metallic glasses, the same calculation mostly gave barriers that were too high, by 30 to 80%, and too low a D.", "known_errors": "Six cells with H, O or F were repeated in r²SCAN in four ways: on a 3×3×3 mesh, at 600 eV with more exact PAW files, relaxed on the final settings, and in a second program (our DFT code). The activation energy of diffusion moved by at most 0.08 eV or 6%, and the solution energy by at most 0.03 eV or 14% for H, and 0.11 eV or 3% for O and F. The search can err by more. A harder map, from another seed, changed neither energy in three cells with H. In six with O or F it left the solution energy alone, and changed the activation energy by −7 to +3%, or once by −13% through a fall of the glass's own. In three with Cl it moved the solution energy by −0.9 to +0.2 eV (up to 70%), and the activation energy by −8 to +39%. Relaxing four more sites in DFT gave a lower total energy in 2 of 12 cells with O or F, by 8 and 24% of the activation energy, perhaps through falls of the glass's own. No other guest had these tests. They came before a further search, with the guest in each host atom's place, which a cell names if it had it. Between the cells of one glass, the activation energy of diffusion has a standard deviation of about 15%. The solution energy's is 0.06 eV for H in alloys and 0.2 eV in nitrides and carbides (of a typical 0.4 eV), 0.2 to 0.3 eV for N, O and F (about 10%), 0.3 to 0.4 eV for B, C and Cl (35 to 50%), and 0.2, 0.45 and 0.7 eV for He, S and Ar (about 20%). Br's is 0.7 eV, as large as its typical value. A smaller difference between two hosts may be chance.", "the_host": {"cells": "3 periodic cells with no surface, chosen from four or five for a low energy and no strong Bragg peak, though so small a cell can be partly ordered or demixed. Learned potentials quenched them from the melt (NEP89, under 1 GPa, at about 500 K/ps; PET-MAD-S 1.6 at about 200 K/ps), with springs to keep hot anions from pairing. The learned PET-MAD-S 1.6 annealed each briefly and kept whichever of 320 or more local disturbances, swaps of unlike atoms among them, lowered it, and r²SCAN relaxed it to about zero stress, in our DFT code, which also gave its density and modulus. Such a glass can still settle further, and a deposited film can be more porous, less pure or crystalline.", "atoms_in_a_cell": {"N": 56, "Si": 16, "Ta": 40}, "density_g_cm3": 10.23, "rough_bulk_modulus_GPa": 190.0, "N_within_2.2_Å_of_a_Si_by_cell": [2.3, 2.4, 2.4]}, "definitions": "The guest is one added, neutral atom in a cell of fixed size. No atom is taken out, so a slow reaction with the film could end lower. Its solution energy is that of the lowest site found, over the glass and one atom's share of N₂ gas, in the same method. The activation energy of permeation is that of the highest saddle on the lowest chain of hops found that repeats without end, in whichever direction is easiest, from the same zero, and can be negative. That of diffusion is the difference of the two. Both are for a dilute guest that has found the lowest site, with no pores, surfaces or other guests, and none of the three includes vibrations. A chain restores the glass once in each period, so any easier way that leaves it changed, as by trading places with its atoms, is missed. Sites at which the potential shows that the glass has had a fall of its own aren't used. Where DFT still finds that the glass's moves at the site or the saddle lower it without the guest, that energy counts from the lower glass. The guest's own damage can hide such a fall, and none is taken out of the total energies of the chain and the other places. Vibrations are the guest's own, harmonic, with the host held, and at the saddle the two highest count. All three can be real there, since the unstable mode also moves the host. A zero-point term is to be added to its energy. D can be off by several orders of magnitude, and by most when cold. It's the chain's mean squared jump times the quantum harmonic rate from the lowest site over the highest saddle, with no tunnelling, no other sites filled and no other saddles. Its mean over the cells is geometric. A partial volume comes from the rise in pressure and the host's rough bulk modulus, and so does the estimated change at a relaxed volume, which isn't included in any value. Neighbours are at most 15% farther than the nearest atom, or 28% once each distance is divided by the sum of the two covalent radii. atoms_near gives the x, y and z from the guest, in Å, of the atoms within 3.4 Å. Charges are Bader's.", "means_over_the_cells": {"solution_energy_eV": {"r²SCAN": -1.8, "PBEsol": -1.68, "RPBE": -1.15}, "activation_energy_of_permeation_eV": {"r²SCAN": 1.05, "PBEsol": 0.96, "RPBE": 1.47}, "activation_energy_of_diffusion_eV": {"r²SCAN": 2.86, "PBEsol": 2.65, "RPBE": 2.61}, "zero-point_terms_eV": {"r²SCAN": {"solution_energy": 0.04, "activation_energy_of_permeation": 0.0, "activation_energy_of_diffusion": -0.04}}, "log10_of_D_in_m²_per_s": {"25 °C": {"r²SCAN": -54.5, "PBEsol": -51.0, "RPBE": -50.4, "spread": 4.1}, "100 °C": {"r²SCAN": -44.9, "PBEsol": -42.1, "RPBE": -41.6, "spread": 3.3}, "400 °C": {"r²SCAN": -27.8, "PBEsol": -26.2, "RPBE": -25.9, "spread": 1.8}}, "log10_of_the_ideal_gas's_pressure_in_bar_that_half_fills_the_lowest_site": {"25 °C": {"r²SCAN": -51.3, "PBEsol": -47.3, "RPBE": -29.1, "spread": 22.2}, "100 °C": {"r²SCAN": -39.1, "PBEsol": -35.9, "RPBE": -21.4, "spread": 17.7}, "400 °C": {"r²SCAN": -17.5, "PBEsol": -15.8, "RPBE": -7.7, "spread": 9.8}}}, "methods_agree_on_the_sign_of": {"solution_energy": true, "activation_energy_of_permeation": true}, "methods'_spread_as_a_%_of_the_activation_energy_of_diffusion": 9, "by_cell": {"cell 1": {"search": "On the potential, 220 starts, 100 shakes of the lower sites and 769 rough paths gave sites at 154 places over 1 Å apart, and 66 saddles. No saddles were found to join 25 of the paths that were refined, which count by their highest points.", "solution_energy_eV": {"r²SCAN": -1.68, "PBEsol": -1.68, "RPBE": -1.09}, "activation_energy_of_permeation_eV": {"PBEsol": 1.18, "RPBE": 1.69}, "activation_energy_of_diffusion_eV": {"r²SCAN": 2.88, "PBEsol": 2.86, "RPBE": 2.78}, "r²SCAN": {"lowest_site": {"neighbours_Å": "Si 1.76, Ta 2.03, Ta 2.10, Ta 2.25", "charge_e": -1.81, "cell's_moment_μB": {"with_the_guest": 0.0, "glass_alone": 0.0}, "wavenumbers_per_cm": "402, 577, 736", "partial_volume_Å³": 5.2, "estimated_change_at_a_relaxed_volume_eV": -0.05, "host's_largest_move_Å": "Ta 1.46", "without_the_guest": "the glass relaxes to another state, at -0.17 eV on the searches' settings", "atoms_near": "Si -0.57 1.66 -0.10; Ta 1.75 -0.86 -0.57; Ta 0.30 -0.30 2.06; Ta -0.53 -0.45 -2.14; N 1.29 -1.94 1.13; N 1.29 0.54 -2.39; N 1.53 1.20 1.97; N -1.42 -2.11 1.33; N -1.33 -2.25 -1.35; N 2.98 0.63 -0.22; Ta -2.83 -1.59 -0.29; Si -0.08 -3.11 1.14; N -1.48 0.06 2.96; Ta -2.49 1.39 -1.74"}, "highest_saddle": {"neighbours_Å": "Ta 1.89, Ta 1.99, Ta 2.23", "charge_e": -1.43, "cell's_moment_μB": {"with_the_guest": 0.0, "glass_alone": 0.0}, "wavenumbers_per_cm": "415, 432, 793", "partial_volume_Å³": 3.8, "estimated_change_at_a_relaxed_volume_eV": -0.03, "host's_largest_move_Å": "N 1.47", "without_the_guest": "the glass relaxes to another state, at +1.85 eV on the searches' settings", "atoms_near": "Ta 1.32 0.98 0.94; Ta -1.94 -0.31 -0.35; Ta 0.10 1.21 -1.88; N 0.34 2.57 -0.04; Si -1.20 0.63 2.31; N 1.30 -0.84 -2.22; N -1.81 -0.94 1.85; N -1.40 -1.78 -1.63; N -2.02 1.66 1.15; N 0.42 1.26 2.63; N 2.97 1.20 -0.38"}, "total_energies_over_the_lowest_site's_on_the_searches'_settings_eV": {"an_even_sample_of_the_places": [["1 Si, 3 Ta", 1.06], ["1 Si, 2 Ta", 1.35], ["1 N, 3 Ta", 2.05], ["1 Si, 2 Ta", 2.91], ["1 N, 3 Ta", 3.13], ["1 N, 3 Ta", 3.39], ["1 N, 5 Ta", 3.82], ["1 N, 2 Ta", 4.35], ["1 N, 1 Si, 2 Ta", 4.58], ["1 N, 2 Ta", 4.99]], "one_period_of_the_chain": [{"from": "3 Ta", "site_eV": 2.39, "jump_Å": 0.4, "through": "3 Ta", "converged_saddle_eV": 3.16}, {"from": "3 Ta", "site_eV": 3.53, "jump_Å": 1.7, "saddle": "none on the potential"}, {"from": "1 Si, 2 Ta", "site_eV": 1.35, "jump_Å": 1.2, "through": "2 Ta", "top_eV": 3.2}, {"from": "3 Ta", "site_eV": 2.88, "jump_Å": 0.5, "through": "3 Ta", "top_eV": 3.38}, {"from": "3 Ta", "site_eV": 2.87, "jump_Å": 2.6, "through": "3 Ta", "top_eV": 3.36}, {"from": "1 Si, 4 Ta", "site_eV": 0.83, "jump_Å": 0.3, "through": "1 Si, 4 Ta", "top_eV": 1.21}, {"from": "1 Si, 4 Ta", "site_eV": 1.2, "jump_Å": 1.8, "through": "1 Si, 2 Ta", "top_eV": 1.45}, {"from": "1 Si, 3 Ta", "site_eV": 1.28, "jump_Å": 2.2, "through": "1 Si, 1 Ta", "rough_path's_top_eV": 1.98}, {"from": "1 Si, 2 Ta", "site_eV": 1.52, "jump_Å": 1.4, "through": "1 Si, 2 Ta", "top_eV": 1.88}, {"from": "1 Si, 2 Ta", "site_eV": 1.56, "jump_Å": 0.8, "through": "2 Si, 4 Ta", "top_eV": 1.64}, {"from": "1 Si, 4 Ta", "site_eV": 0.9, "jump_Å": 1.7, "through": "1 Si, 2 Ta", "top_eV": 2.72}, {"from": "1 Si, 3 Ta", "site_eV": 0.89, "jump_Å": 1.7, "through": "1 Si, 3 Ta", "top_eV": 3.17}, {"from": "1 Si, 4 Ta", "site_eV": 2.99, "jump_Å": 1.4, "through": "1 Si, 2 Ta", "top_eV": 3.06}, {"from": "1 Si, 3 Ta", "site_eV": 1.82, "jump_Å": 1.4, "through": "2 Si, 3 Ta", "top_eV": 2.13}, {"from": "1 Si, 3 Ta", "site_eV": 1.74, "jump_Å": 1.3, "through": "1 Si, 2 Ta", "top_eV": 2.1}, {"from": "1 Si, 3 Ta", "site_eV": 1.68, "jump_Å": 1.9, "through": "1 Si, 3 Ta", "top_eV": 2.46}, {"from": "1 Si, 4 Ta", "site_eV": 1.93, "jump_Å": 3.0, "through": "1 Si, 2 Ta", "rough_path's_top_eV": 2.64}, {"from": "1 Si, 3 Ta", "site_eV": 1.82, "jump_Å": 0.2, "through": "1 Si, 3 Ta", "top_eV": 2.16}, {"from": "1 Si, 3 Ta", "site_eV": 1.48, "jump_Å": 2.3, "through": "2 Ta", "top_eV": 2.87}]}}}, "cell 2": {"search": "On the potential, 220 starts, 100 shakes of the lower sites and 723 rough paths gave sites at 159 places over 1 Å apart, and 74 saddles. No saddles were found to join 14 of the paths that were refined, which count by their highest points. Of its 276 minima, 6 weren't used, as the glass there had made a move that, on the potential, also lowers it without the guest.", "solution_energy_eV": {"r²SCAN": -1.97, "PBEsol": -1.8, "RPBE": -1.2}, "activation_energy_of_permeation_eV": {"r²SCAN": 0.85, "PBEsol": 0.92, "RPBE": 1.27}, "activation_energy_of_diffusion_eV": {"r²SCAN": 2.82, "PBEsol": 2.71, "RPBE": 2.47}, "r²SCAN": {"lowest_site": {"neighbours_Å": "Si 1.74, Si 1.79, Ta 2.16, Ta 2.18", "charge_e": -2.11, "cell's_moment_μB": {"with_the_guest": 0.0, "glass_alone": 0.0}, "wavenumbers_per_cm": "569, 657, 728", "partial_volume_Å³": 1.3, "estimated_change_at_a_relaxed_volume_eV": -0.01, "host's_largest_move_Å": "Si 0.37", "without_the_guest": "the glass relaxes back", "atoms_near": "Si -0.27 1.63 -0.56; Si 0.52 -0.92 -1.44; Ta -2.03 -0.71 0.09; Ta 0.81 0.06 2.02; N -0.88 -1.48 1.81; N 2.20 -0.50 -1.53; N 2.09 1.49 0.93; N 1.04 2.15 -1.56; N -0.02 -0.06 -2.91; N -0.55 2.93 0.60; N 0.56 -2.67 -1.60; N -0.47 1.20 2.90; N -3.09 0.97 0.35"}, "highest_saddle": {"neighbours_Å": "Si 1.66, Ta 2.03, Ta 2.05", "charge_e": -1.83, "cell's_moment_μB": {"with_the_guest": 0.0, "glass_alone": 0.0}, "wavenumbers_per_cm": "189, 500, 963", "partial_volume_Å³": 13.5, "estimated_change_at_a_relaxed_volume_eV": -0.13, "host's_largest_move_Å": "Si 0.64", "without_the_guest": "the glass relaxes to another state, at -0.01 eV on the searches' settings", "atoms_near": "Si -0.91 1.14 0.77; Ta 2.00 -0.26 -0.18; Ta -0.39 -0.96 -1.77; N 0.94 -2.21 -0.71; N 1.25 0.46 -2.19; Ta 0.06 2.26 -1.38; Ta -2.72 -0.81 0.36; N -0.42 1.69 2.33; N 2.07 -1.04 1.82; N 2.45 1.55 0.73; N -1.97 -2.02 -1.12"}, "total_energies_over_the_lowest_site's_on_the_searches'_settings_eV": {"an_even_sample_of_the_places": [["6 Ta", 1.15], ["1 Si, 3 Ta", 1.62], ["1 Si, 4 Ta", 2.64], ["1 Si, 3 Ta", 2.32], ["1 N, 1 Si, 2 Ta", 3.87], ["1 N, 4 Ta", 4.15], ["1 N, 1 Si, 2 Ta", 4.1], ["1 N, 2 Ta", 4.32], ["1 N, 1 Si, 2 Ta", 4.55], ["1 N, 4 Ta", 5.64]], "one_period_of_the_chain": [{"from": "1 Si, 3 Ta", "site_eV": 2.71, "jump_Å": 1.7, "through": "1 Si, 3 Ta", "converged_saddle_eV": 2.84}, {"from": "1 Si, 3 Ta", "site_eV": 2.3, "jump_Å": 1.1, "through": "1 Si, 2 Ta", "rough_path's_top_eV": 2.97}, {"from": "1 Si, 3 Ta", "site_eV": 2.84, "jump_Å": 1.5, "through": "1 Si, 3 Ta", "top_eV": 2.74}, {"from": "2 Si, 2 Ta", "site_eV": 1.66, "jump_Å": 0.9, "through": "2 Si, 2 Ta", "top_eV": 2.11}, {"from": "2 Si, 2 Ta", "site_eV": 1.78, "jump_Å": 1.9, "through": "2 Si", "top_eV": 2.68}, {"from": "2 Si, 1 Ta", "site_eV": 2.52, "jump_Å": 0.1, "through": "2 Si, 1 Ta", "top_eV": 2.59}, {"from": "2 Si, 1 Ta", "site_eV": 2.45, "jump_Å": 1.5, "through": "3 Si, 1 Ta", "top_eV": 2.98}, {"from": "2 Si, 2 Ta", "site_eV": 1.56, "jump_Å": 0.1, "through": "2 Si, 2 Ta", "top_eV": 1.66}, {"from": "2 Si, 2 Ta", "site_eV": 1.59, "jump_Å": 0.1, "through": "2 Si, 2 Ta", "top_eV": 1.73}, {"from": "2 Si, 2 Ta", "site_eV": 1.64, "jump_Å": 2.8, "through": "1 Si, 2 Ta", "top_eV": 2.82}, {"from": "2 Si, 1 Ta", "site_eV": 2.21, "jump_Å": 2.2, "through": "2 Si, 2 Ta", "top_eV": 2.46}, {"from": "3 Si, 1 Ta", "site_eV": 1.86, "jump_Å": 0.7, "through": "2 Si, 2 Ta", "top_eV": 2.41}, {"from": "2 Si, 2 Ta", "site_eV": 2.17, "jump_Å": 0.8, "saddle": "none on the potential"}, {"from": "2 Si, 2 Ta", "site_eV": 1.72, "jump_Å": 0.5, "through": "2 Si, 3 Ta", "top_eV": 1.9}, {"from": "2 Si, 3 Ta", "site_eV": 2.02, "jump_Å": 1.0, "through": "1 N, 2 Si, 3 Ta", "top_eV": 2.39}, {"from": "1 N, 4 Ta", "site_eV": 1.88, "jump_Å": 1.8, "through": "3 Ta", "converged_saddle_eV": 2.16}, {"from": "4 Ta", "site_eV": 3.18, "jump_Å": 0.2, "through": "4 Ta", "converged_saddle_eV": 2.52}, {"from": "4 Ta", "site_eV": 3.39, "jump_Å": 1.4, "through": "5 Ta", "converged_saddle_eV": 2.34}, {"from": "4 Ta", "site_eV": 2.04, "jump_Å": 0.1, "saddle": "none on the potential"}, {"from": "4 Ta", "site_eV": 2.08, "jump_Å": 0.4, "through": "4 Ta", "top_eV": 2.3}, {"from": "4 Ta", "site_eV": 2.24, "jump_Å": 1.6, "through": "3 Ta", "top_eV": 2.82}, {"from": "4 Ta", "site_eV": 2.22, "jump_Å": 0.6, "through": "4 Ta", "top_eV": 2.32}, {"from": "5 Ta", "site_eV": 1.58, "jump_Å": 1.6, "through": "1 Si, 3 Ta", "top_eV": 2.72}, {"from": "1 Si, 4 Ta", "site_eV": 2.11, "jump_Å": 1.6, "through": "1 Si, 3 Ta", "top_eV": 2.91}]}}}, "cell 3": {"search": "On the potential, 220 starts, 100 shakes of the lower sites and 230 rough paths gave sites at 159 places over 1 Å apart, and 29 saddles.", "solution_energy_eV": {"r²SCAN": -1.76, "PBEsol": -1.57, "RPBE": -1.15}, "activation_energy_of_permeation_eV": {"r²SCAN": 1.12, "PBEsol": 0.8, "RPBE": 1.43}, "activation_energy_of_diffusion_eV": {"r²SCAN": 2.87, "PBEsol": 2.37, "RPBE": 2.58}, "r²SCAN": {"lowest_site": {"neighbours_Å": "Si 1.72, Ta 2.01, Ta 2.08, Ta 2.21", "charge_e": -1.87, "cell's_moment_μB": {"with_the_guest": 0.0, "glass_alone": 0.0}, "wavenumbers_per_cm": "458, 609, 865", "partial_volume_Å³": 10.9, "estimated_change_at_a_relaxed_volume_eV": -0.09, "host's_largest_move_Å": "Si 0.40", "without_the_guest": "the glass relaxes back", "atoms_near": "Si 1.55 0.61 -0.41; Ta -0.03 -1.78 0.93; Ta -1.12 1.08 1.39; Ta -1.88 -0.28 -1.11; N 1.47 0.63 -2.12; N 2.56 -0.79 -0.11; N -1.03 -1.01 2.34; N -0.25 2.87 0.17; Si -0.11 0.22 -2.88; N -1.68 -2.47 0.08; N 2.25 2.00 0.26; Si -1.48 2.50 -1.01; Ta 1.91 -1.72 -1.93"}, "highest_saddle": {"neighbours_Å": "Si 2.03, Ta 2.09, Ta 2.09, Si 2.19, Si 2.20, Ta 2.51", "charge_e": -1.75, "cell's_moment_μB": {"with_the_guest": 0.0, "glass_alone": 0.0}, "wavenumbers_per_cm": "227i, 520, 602", "partial_volume_Å³": 5.3, "estimated_change_at_a_relaxed_volume_eV": -0.03, "host's_largest_move_Å": "Ta 0.24", "without_the_guest": "the glass relaxes back", "atoms_near": "Si -0.17 1.50 -1.35; Ta 0.73 1.37 1.40; Ta 1.16 -1.69 0.43; Si 1.96 0.52 -0.84; Si -1.76 -0.86 -1.01; Ta -1.64 -0.86 1.70; N -1.66 0.69 -1.79; N -0.13 2.59 0.02; N -0.48 -2.04 -1.57; N -1.02 0.90 2.29; N -0.66 -2.68 0.97"}, "total_energies_over_the_lowest_site's_on_the_searches'_settings_eV": {"an_even_sample_of_the_places": [["1 Si, 3 Ta", 1.27], ["1 Si, 3 Ta", 1.6], ["1 Si, 4 Ta", 3.13], ["1 N, 4 Ta", 2.96], ["1 N, 1 Si, 2 Ta", 3.01], ["1 N, 3 Ta", 3.72], ["1 N, 5 Ta", 3.86], ["1 N, 1 Si, 2 Ta", 4.45], ["1 N, 4 Ta", 4.5], ["1 N, 1 Si, 2 Ta", 4.98]], "one_period_of_the_chain": [{"from": "2 Si, 2 Ta", "site_eV": 1.44, "jump_Å": 2.2, "through": "2 Si, 2 Ta", "converged_saddle_eV": 2.84}, {"from": "1 Si, 3 Ta", "site_eV": 1.27, "jump_Å": 1.9, "through": "3 Ta", "top_eV": 1.99}, {"from": "4 Ta", "site_eV": 1.8, "jump_Å": 2.8, "through": "1 Si, 2 Ta", "top_eV": 2.36}, {"from": "1 Si, 3 Ta", "site_eV": 1.6, "jump_Å": 1.1, "through": "1 Si, 3 Ta", "top_eV": 1.8}, {"from": "4 Ta", "site_eV": 1.25, "jump_Å": 1.6, "through": "3 Ta", "top_eV": 1.89}, {"from": "1 Si, 3 Ta", "site_eV": 1.16, "jump_Å": 1.4, "through": "1 Si, 3 Ta", "top_eV": 2.91}, {"from": "1 Si, 3 Ta", "site_eV": 2.93, "jump_Å": 1.0, "through": "1 Si, 3 Ta", "top_eV": 2.79}, {"from": "1 Si, 4 Ta", "site_eV": 2.26, "jump_Å": 0.2, "saddle": "none on the potential"}, {"from": "1 Si, 3 Ta", "site_eV": 2.33, "jump_Å": 0.7, "saddle": "none on the potential"}, {"from": "1 Si, 4 Ta", "site_eV": 1.49, "jump_Å": 1.2, "through": "1 Si, 4 Ta", "top_eV": 1.93}, {"from": "4 Ta", "site_eV": 1.04, "jump_Å": 1.4, "through": "3 Ta", "top_eV": 2.61}, {"from": "4 Ta", "site_eV": 2.46, "jump_Å": 0.2, "through": "4 Ta", "top_eV": 2.58}, {"from": "4 Ta", "site_eV": 2.54, "jump_Å": 1.6, "through": "3 Ta", "top_eV": 2.66}, {"from": "4 Ta", "site_eV": 2.14, "jump_Å": 1.1, "through": "3 Ta", "top_eV": 1.87}, {"from": "3 Ta", "site_eV": 1.48, "jump_Å": 0.8, "through": "3 Ta", "top_eV": 1.65}, {"from": "3 Ta", "site_eV": 1.78, "jump_Å": 2.1, "through": "1 Si, 4 Ta", "top_eV": 2.3}, {"from": "1 Si, 3 Ta", "site_eV": 1.19, "jump_Å": 1.9, "through": "1 Si, 4 Ta", "top_eV": 2.53}, {"from": "2 Si, 2 Ta", "site_eV": 1.41, "jump_Å": 1.8, "through": "2 Si, 2 Ta", "top_eV": 2.38}]}}}}, "doubts": ["The chain is one on which the added N atom itself travels. Trading places with the host's own N wasn't searched, and may be easier.", "Some of these results are doubtful; see the notes after them."], "notes_on_the_results": {"doubts": ["In cell 1, some or all of the glass's moves at the lowest site lead, without the guest, to a state 0.18 eV lower in r²SCAN. That energy counts from the lower glass, and the values that rest on it are unsure by as much.", "In cell 1, the motion across the highest saddle is chiefly that of the host's atoms, so the guest's own vibrations give a poor prefactor.", "In cell 2, the guest at another site set off a fall of the glass's own, of 0.80 eV in r²SCAN on the searches' settings, so this cell isn't fully settled. Counted from that lower glass, the site was less deep. That glass's own saddles weren't calculated, so the activation energies are unsure by about as much as the fall."]}, "run_times": ["r²SCAN relaxation of the glass alone, in VASP, 3 runs (112 atoms): 391 to 497 s each on 16 vCPUs (AMD EPYC).", "a map of the guest's sites and hops on the learned potential PET-MAD-S 1.6, 3 runs (113 atoms): 3,220 to 8,025 s each on 32 vCPUs (AMD EPYC, Intel Xeon).", "r²SCAN single points, relaxations and vibrations at the guest's sites, in VASP, 4 runs (113 atoms): 574 to 3,216 s each on 32 vCPUs (AMD EPYC, Intel Xeon).", "final r²SCAN single point without spin, in VASP, 12 runs (112 to 113 atoms): 440 to 1,597 s each on 32 vCPUs (AMD EPYC, Intel Xeon).", "final r²SCAN single point with spin, in VASP, 3 runs (112 atoms): 1,306 to 1,982 s each on 32 vCPUs (AMD EPYC, Intel Xeon).", "r²SCAN single points with and without spin, in VASP, 9 runs (112 to 113 atoms): 297 to 878 s each on 16 vCPUs (AMD EPYC, Intel Xeon).", "final PBEsol single point without spin, in VASP, 12 runs (112 to 113 atoms): 221 to 583 s each on 32 vCPUs (AMD EPYC, Intel Xeon).", "final RPBE single point without spin, in VASP, 12 runs (112 to 113 atoms): 288 to 647 s each on 32 vCPUs (AMD EPYC, Intel Xeon).", "r²SCAN relaxation of the glass with its guest taken out, in VASP, 14 runs (112 atoms): 491 to 1,248 s each on 16 vCPUs (AMD EPYC, Intel Xeon).", "r²SCAN single points, saddles and vibrations along the guest's chains of hops, in VASP, 3 runs (113 atoms): 5,371 to 17,226 s each on 32 vCPUs (AMD EPYC, Intel Xeon).", "r²SCAN single points of the guest's gas or crystal, in VASP (2 atoms): 238 s on 16 vCPUs (Intel Xeon).", "PBEsol single points of the guest's gas or crystal, in VASP (2 atoms): 214 s on 16 vCPUs (AMD EPYC).", "RPBE single points of the guest's gas or crystal, in VASP (2 atoms): 328 s on 16 vCPUs (AMD EPYC)."]}